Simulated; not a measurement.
{"formula": "Ba2YbTaO6", "space_group": "Fm-3m", "property": "the electronic and static permittivities, Born charges and optical vibrations at Γ", "method": {"name": "the dielectric response, starting from the crystal as relaxed in HSE06", "program": "our DFT code", "run_in": "HSE06", "as_run": ["Our DFT code calculated the response to a field and the vibrations at Γ by perturbation theory in HSE06, for the relaxed crystal, in its magnetic order and averaged over that order's domains. The force constants come from a coarser k-mesh than usual, on which soft polar vibrations come out too soft."], "by_quantity": ["birefringence: HSE06, of the electrons alone, at long wavelengths; in size", "refractive index: HSE06, of the electrons alone, at long wavelengths"], "in_general": "Perturbation theory gives the electronic permittivity and, except in most magnets, the Born charges. Where it can't take the ground state's functional, another stands in. Harmonic vibrations give the ions' part. Against measurements, r²SCAN's electronic permittivity was typically 5% off (HSE06's 2%), at worst 31% high or 66% low, and the top frequency 3%. Across 120 crystals, r²SCAN's static permittivity was typically 4% off below 20, and 21% above. Our DFT code gives the electrons' response and force constants. A repeat uses VASP. Our own scripts take slopes where runs give only forces or Berry phases, impose symmetry and sum rules, find the modes, and apply Gonze and Lee's formulas."}, "caution": "Some of these results are doubtful; see the notes after them.", "values": {"electronic_permittivity": 4.11, "static_permittivity": null, "refractive_index": 2.027, "birefringence": 0, "lowest_optical_vibration_at_Γ_in_cm⁻¹": -57, "highest_vibration_at_Γ_without_the_longitudinal_shift_in_cm⁻¹": 836, "highest_vibration_at_Γ_with_the_longitudinal_shift_in_cm⁻¹": 836}, "structure": {"cell": {"a": 8.396}, "sites": [["Ba", "8c", 0.25, 0.25, 0.25], ["Yb", "4a", 0, 0, 0], ["Ta", "4b", 0.5, 0.5, 0.5], ["O", "24e", 0.263, 0, 0]], "relaxed_in": "HSE06", "starting_structure": "a measured one from the Crystallography Open Database"}, "notes_on_the_results": {"notes": ["Our DFT code calculated the response to a field and the vibrations at Γ by perturbation theory in HSE06, for the relaxed crystal, in its magnetic order and averaged over that order's domains. The force constants come from a coarser k-mesh than usual, on which soft polar vibrations come out too soft.", "Electronic permittivity ε∞, with the ions held: 4.11. Well below the gap and above the vibrations, the mean gives a refractive index of 2.027.", "Born charges in e, as means over directions: Ba +2.74, Yb +4.49, Ta +6.61, O −2.76 (principal values −4.42, −1.94 and −1.94).", "The static permittivity is too unsure to count as a result. A vibration at Γ is imaginary, at 57i cm⁻¹, so in HSE06 the crystal would distort, unless zero-point motion or heat holds it. The ions' response holds only at a minimum. Moving the atoms along the vibration at 57i cm⁻¹ would lower the space group to I4/m, R-3 or C2/m, or further, depending on how its components are combined. As calculated, the static permittivity would be 42.8.", "Optical vibrations at Γ, without the longitudinal shift, in cm⁻¹: 57i (×3), 90* (×3), 95 (×3), 174* (×3), 200 (×3), 248* (×3), 388 (×3), 538* (×3), 576 (×2), 836. Those marked * are infrared-active. The lowest one's kinetic energy is 100% O, and the highest one's 100% O. With the field that a long polar wave brings, the polar vibrations reach 699 cm⁻¹ at most, so the highest frequency is still the 836 of one that isn't polar."], "on_the_method": {"caveats": ["The static permittivity is too unsure to count as a result. A vibration at Γ is imaginary, at 57i cm⁻¹, so in HSE06 the crystal would distort, unless zero-point motion or heat holds it."]}}, "run_times": {"this_calculation": ["Our DFT code, HSE06 DFPT Γ-point phonons with their ground state (10 atoms, 3×3×3 k-mesh, spin-polarised): 12 min on 16 vCPUs (Intel Xeon).", "Our DFT code, HSE06 single point (10 atoms, 4×4×4 k-mesh, spin-polarised): 82 s on 16 vCPUs (AMD EPYC).", "Our DFT code, HSE06 DFPT permittivity and Born charges with their ground state (10 atoms, 4×4×4 k-mesh, spin-polarised): 3.5 min on 32 vCPUs (Intel Xeon).", "Together these used 5.3 vCPU-hours."]}}